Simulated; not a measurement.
{"formula": "SrIrGeSi2", "space_group": "I4mm", "property": "electric field gradients and quadrupole couplings", "method": {"name": "r²SCAN", "program": "dft", "known_error": "These runs use's own PAW data, which differ from the ground state's."}, "notes": ["The gradients are for atoms at rest. Vzz is the tensor's principal value of largest size. A coupling is the size of eQVzz/h, for the isotope's tabulated quadrupole moment Q (Stone, IAEA, INDC(NDS)-0833, 2021).", "Spin–orbit coupling is left out, which can move the gradients at and beside Ir. In our tests it moved some heavy elements' by next to nothing, and Bi's in Bi₂Se₃ by over half."], "caution": "Some of these results are doubtful; see the notes after them.", "values": {"sites": {"Sr": {"Vzz_1e21_V_per_m2": 1.19, "asymmetry": 0.0, "isotope": "87Sr", "quadrupole_coupling_size_MHz": 8.8, "highest_NQR_line_MHz": 1.47}, "Ir": {"Vzz_1e21_V_per_m2": -1.76, "asymmetry": 0.0, "Vzz_axis": "along c (towards a neighbouring Ge)", "isotope": "191Ir", "quadrupole_coupling_size_MHz": 34.8, "highest_NQR_line_MHz": 17.4}, "Ge": {"Vzz_1e21_V_per_m2": -8.5, "asymmetry": 0.0, "isotope": "73Ge", "quadrupole_coupling_size_MHz": 40.3, "highest_NQR_line_MHz": 6.72}, "Si": {"Vzz_1e21_V_per_m2": 6.95, "asymmetry": 0.09}}}, "structure": {"cell": {"a": 4.314, "c": 10.127}, "sites": [["Sr", "2a", 0, 0, 0], ["Ir", "2a", 0, 0, 0.3449], ["Ge", "2a", 0, 0, 0.5902], ["Si", "4b", 0, 0.5, 0.2449]], "relaxed_in": "r²SCAN", "starting_structure": "a calculated one from the Open Quantum Materials Database"}, "ground_state": {"method": "r²SCAN", "program": "dft", "energy_above_hull_meV_per_atom": 32, "magnetic_order": "none"}, "notes_on_the_results": {"notes": ["By Löwdin's projections in the DFT code, Ir's d orbitals hold 8.13 electrons, and dxy + dx²−y² − (dxz + dyz)/2 − dz² is −0.06, with z along the axis of Vzz. These counts move charge from anions to cations, so they compare only between sites with like neighbours, and to about 0.03 electron. A positive imbalance makes Vzz more positive, but uneven p orbitals, which aren't counted, often outweigh it.", "The gradient at Ir is less sure than the known error says.", "At Sr, Ge and Si, a coarser mesh of k-points may change the gradient by up to a quarter, or by 0.04 × 10²¹ V/m² where it is small."]}, "run_times": {"this_property": ["r²SCAN single point with electric field gradients (5 atoms, 4,096 k-points): 41 s on 4 vCPUs (Intel Xeon).", "r²SCAN single point with electric field gradients on a coarser k-mesh as a check (5 atoms, 2,025 k-points): 14 s on 4 vCPUs (Intel Xeon).", "r²SCAN single point (5 atoms, 972 k-points): 15 s on 4 vCPUs (AMD EPYC).", "Together these used 4.7 vCPU-minutes."]}}